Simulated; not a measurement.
{"material": "amorphous Al₅₁B₄₉ oxide", "nominal_atomic_percent": {"Al": 20.4, "B": 19.6, "O": 60.0}, "how_its_cells_were_made": "The learned potential PET-MAD-S 1.6 cooled 6 melts of about 100 atoms (starting temperature 3200 to 3500 K) at 88 to 96 K/ps, with its pressure corrected to DFT's, to 45% of their starting temperature, and then to 300 K in a few ps. VASP, in r²SCAN+rVV10 without spin, then relaxed each glass's atoms and volume at 0 K. Springs kept the hot anions from pairing. So fast a quench leaves more disorder than a real glass has, and the composition may really crystallise or unmix.", "cell": "Number 6 of 6. One cell's values scatter about the glass's.", "atoms_in_the_cell": {"Al": 20, "B": 20, "O": 60}, "structure": {"method": "A learned potential's quench, last relaxed in r²SCAN+rVV10 by our DFT code.", "cubic_cell_side_angstrom": 10.417, "positions_angstrom": {"Al": [[7.67, 9.84, 10.06], [7.63, 8.82, 2.67], [2.19, 4.22, 2.58], [4.03, 0.32, 5.54], [9.94, 1.4, 8.8], [6.77, 5.7, 2.52], [3.93, 4.87, 8.11], [10.29, 2.42, 1.37], [2.7, 1.11, 0.85], [5.33, 1.94, 7.25], [1.19, 6.14, 8.39], [5.78, 1.58, 10.2], [5.54, 0.14, 2.36], [6.43, 9.2, 7.08], [0.31, 9.99, 0.6], [1.01, 0.51, 4.6], [9.65, 5.19, 6.09], [8.58, 5.32, 9.09], [2.35, 5.63, 5.63], [1.07, 3.93, 9.93]], "B": [[3.47, 2.29, 9.31], [8.24, 7.36, 0.83], [1.87, 8.96, 9.02], [5.22, 6.17, 0.15], [5.05, 6.57, 6.77], [3.85, 3.3, 5.22], [7.5, 2.4, 7.96], [9.56, 7.46, 4.32], [1.76, 0.13, 7.25], [6.97, 4.59, 6.59], [7.46, 3.62, 4.16], [0.66, 3.39, 4.67], [8.02, 1.46, 3.18], [6.51, 4.14, 0.14], [3.31, 9.51, 2.99], [5.03, 7.65, 2.17], [3.1, 6.78, 3.17], [8.74, 9.64, 5.18], [4.21, 2.61, 2.84], [0.8, 8.71, 3.03]], "O": [[5.2, 0.16, 6.84], [3.66, 6.34, 7.02], [7.0, 9.16, 8.68], [10.08, 3.6, 5.55], [6.57, 1.56, 8.62], [5.67, 3.15, 0.41], [0.89, 3.92, 1.39], [7.39, 0.2, 3.1], [0.2, 8.81, 1.85], [6.69, 3.19, 7.13], [2.37, 9.47, 7.82], [3.64, 10.33, 1.83], [5.64, 7.73, 6.56], [0.86, 5.88, 6.66], [5.71, 5.3, 6.93], [5.25, 1.82, 2.81], [4.81, 5.63, 9.43], [1.79, 9.82, 10.09], [9.9, 10.3, 5.05], [7.56, 4.05, 9.72], [5.4, 6.58, 3.03], [1.02, 2.17, 4.13], [10.32, 5.17, 9.17], [1.81, 9.65, 3.46], [4.94, 7.35, 0.75], [4.07, 1.18, 9.91], [7.67, 2.26, 4.26], [0.82, 0.91, 7.75], [2.92, 6.77, 4.49], [3.55, 8.07, 2.62], [9.18, 6.37, 4.92], [8.19, 8.76, 0.93], [2.26, 0.38, 5.93], [7.42, 4.19, 2.93], [3.24, 4.11, 6.08], [4.18, 9.99, 4.03], [8.94, 1.83, 2.25], [1.42, 4.48, 4.22], [2.83, 5.8, 2.27], [6.22, 5.36, 0.82], [8.76, 2.17, 7.82], [0.42, 7.77, 3.94], [8.01, 6.93, 2.14], [3.94, 3.57, 3.87], [1.35, 7.72, 9.05], [5.89, 8.8, 2.42], [7.77, 9.74, 6.06], [7.23, 4.48, 5.21], [8.24, 5.16, 7.29], [8.6, 8.54, 4.16], [2.29, 2.52, 9.88], [10.2, 2.64, 10.01], [4.15, 2.93, 8.29], [9.39, 0.07, 9.89], [4.42, 2.11, 5.68], [2.3, 4.87, 8.9], [0.98, 1.02, 1.4], [8.37, 6.72, 10.1], [6.47, 0.32, 0.67], [3.14, 2.66, 1.96]]}}, "density": {"method": "The volume that VASP's r²SCAN+rVV10 gave after the learned potential's quench.", "known_error": "It was 4% from the measured density (root mean square) in 45 oxide glasses and dense films.", "g_per_cm3": 2.52}, "thermal_conductivity": {"method": "Calculated by the harmonic theory of Allen and Feldman, in r²SCAN+rVV10 without spin, by our plane-wave PAW DFT code. That relaxed the cell's atoms again at its volume, to 0.003 eV/Å, and found its force constants by perturbation theory, at 500 eV and Γ. They were interpolated to 4×4×4 wavevectors, with the long-ranged forces of the Born charges. A mode's diffusivity sums its couplings to the others by the heat flux, and we gave that sum's delta function a Gaussian's standard deviation of 1.8 meV, which is four spacings of the lower half of the modes. The modes have Bose–Einstein statistics, and the structure is frozen at every temperature. Anharmonicity, the long free paths of sound waves, any electrons' heat and a film's interfaces are left out.", "known_error": "It usually reads low, and it failed its check on films. For about 55 bulk oxide glasses at room temperature, it gave a median 0.8 of the measured value, and 0.65 to 1.1 for eight in ten. About a quarter of those were measured as diffusivities, which we multiplied by our own heat capacities. For 19 oxide and nitride films the median was 0.8 too, but that range was 0.5 to 1.6, and it predicted the changes between one laboratory's films no better than assuming none. In–Zn and In–Ga–Zn oxides read 0.45 to 0.75, and no oxide of Hf or Zr could be checked. Other temperatures are nearly unchecked, and the cold values can be much lower still, as Si₃N₄'s was at 100 K.", "at_300_k_w_per_m_k": 0.948, "along_x_y_and_z_at_300_k_w_per_m_k": [0.989, 0.959, 0.897], "by_temperature_w_per_m_k": {"100 K": 0.413, "150 K": 0.61, "200 K": 0.756, "250 K": 0.866, "300 K": 0.948, "400 K": 1.06, "500 K": 1.13, "600 K": 1.18}}, "dielectric_response": {"method": "Perturbation theory in r²SCAN+rVV10 by our DFT code, on a shifted 2×2×2 mesh, with the ions' part from the harmonic modes at Γ. One soft mode can dominate that part in a cell.", "known_error": "These weren't themselves checked against measurements. In 356 oxide cells both constants were a median 2% above those of a method in VASP, whose static constant erred by about 25% against measured oxides. That one was 1.6 to 1.8 times too high for five of nine films with much La or Zr, and only 0.4 to 0.6 of the four highest measured constants, those of Nb₂O₅, SrTa₂O₆, LaLuO₃ and a bismuth borate.", "electronic_dielectric_constant": 2.5, "static_dielectric_constant": 6.06, "mean_born_charges_e": {"Al": 2.79, "B": 2.24, "O": -1.68}}, "run_times": ["r²SCAN+rVV10 relaxation, perturbation theory with a field and Allen–Feldman sums in our DFT code (100 atoms): 416 s on 16 vCPUs (AMD EPYC)."]}